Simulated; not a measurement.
{"formula": "BaAuBi", "space_group": "I4_1md", "property": "orbital make-up of the electronic states", "method": {"name": "r²SCAN+rVV10, with Löwdin's projections of the states", "program": "our DFT code", "known_error": "In our tests on 61 crystals, our DFT code and VASP agreed within 0.05 eV on a centre and 1 point on a share nine times in ten, but another choice of orbitals often changes a share by 10 to 60% of itself, and typically moves a centre by 0.1 eV, or by 0.3 for an early metal's d and 0.7 for a metal's p."}, "notes": ["Our DFT code projects the states on free atoms' orbitals, made orthogonal by Löwdin's method, and our own script averages over energy, so counts and shares are approximate.", "A shell's centre is the mean energy of the middle 80% of its filled states, over all its element's atoms, and its marks are the means around their 10% and 90% points. Its count includes its share of the bonds, so a formally empty shell has one too.", "Energies are from the Fermi level, and states are counted down to −12 eV, or −17 for Ba 5p, Bi 6s and Bi 6p. A shell may have gaps between its marks, so its centre is a mean and needn't be a level. Weight in a distant band can pull a mark far out, and the centre too.", "Densities of states are of both spins, and are converged to about 5%, except beside narrow peaks and in dips. Those at the Fermi level are averaged over about 0.1 eV, so beside a steep edge they take in its tail.", "The rest of the states lies in shells that aren't named, such as most elements' outer s, or in no orbital, as between the atoms. Most metals' empty p shells aren't projected on, so their neighbours' counts and shares take in part of that weight.", "The empty d shell of Ba is projected on for the shares, and not for the counts.", "The d shell of Ba is wide enough to take in part of the neighbours' states, so its weight at the Fermi level can be too high.", "These states are calculated without spin–orbit coupling, which would split Au 5d, Ba 5p and Bi 6p."], "structure": {"cell": {"a": 4.807, "c": 16.996}, "sites": [["Ba", "4a", 0, 0, 0], ["Au", "4a", 0, 0, 0.4177], ["Bi", "4a", 0, 0, 0.5838]], "relaxed_in": "r²SCAN+rVV10", "starting_structure": "a calculated one from the Alexandria database"}, "values": {"filled_shells": {"Ba 5p": {"electrons_per_atom": 6.0, "centre_eV": -14.13, "lower_mark_eV": -14.3, "upper_mark_eV": -13.8}, "Au 5d": {"electrons_per_atom": 9.8, "centre_eV": -4.71, "lower_mark_eV": -5.4, "upper_mark_eV": -3.8}, "Bi 6s": {"electrons_per_atom": 1.8, "centre_eV": -11.1, "lower_mark_eV": -11.7, "upper_mark_eV": -7.1}, "Bi 6p": {"electrons_per_atom": 4.3, "centre_eV": -2.44, "lower_mark_eV": -5.5, "upper_mark_eV": -0.7}}, "states_at_the_fermi_level_per_eV_per_atom": 0.12, "mean_states_per_eV_per_atom_in_ranges_from_the_fermi_level": {"−1.5 to 0 eV": 0.48, "−0.3 to 0 eV": 0.16, "0 to 0.3 eV": 0.22, "0 to 1.5 eV": 0.47}, "shares_at_the_fermi_level_percent": {"Bi 6p": 50, "Ba 5d": 26, "Au 5d": 11, "Bi 6s": 2, "the rest": 11}, "states_at_the_fermi_level_per_eV_per_atom_of_its_element": {"Ba 5d": 0.095, "Au 5d": 0.041, "Bi 6s": 0.007, "Bi 6p": 0.18}}, "ground_state": {"method": "r²SCAN+rVV10", "program": "our DFT code", "energy_above_hull_meV_per_atom": 64, "magnetic_order": "none"}, "notes_on_the_results": {"notes": ["Within 1.5 eV of the Fermi level the density of states, per eV and atom and averaged over about 0.1 eV, is highest (0.85) at −1.45 eV. It stays above half of that from −2.33 to −0.48 eV, which reaches beyond those 1.5 eV. Within 1.5 eV of the Fermi level it is lowest (0.089) at +0.05 eV.", "The remaining notes are on the crystal's structure and ground state.", "The crystal lies 64 meV per atom above another structure of this formula, in space group P6_3/mmc."]}, "run_times": {"this_property": ["Our DFT code, r²SCAN+rVV10 single point with density of states, 2 runs (6 atoms, 8×8×8 k-mesh, 14×14×14 k-mesh for the density of states): 43 to 64 s each on 16 vCPUs (Intel Xeon).", "Of these, the runs added for the analysis of the shells (methods run: r²SCAN+rVV10) used 17 vCPU-minutes.", "Of these, the runs added for the analysis of the Fermi level (methods run: r²SCAN+rVV10) used 11 vCPU-minutes.", "A calculation may also rest on runs that weren't added for it."]}}